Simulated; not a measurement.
{"formula": "Ag5Ni2F12", "space_group": "C2/m", "property": "electronic permittivity and Born charges", "method": {"name": "HSE06 perturbation theory, with the ions held, on the structure from r²SCAN+U (U = 2.4 eV on Ni), in its magnetic order", "program": "dft", "known_error": "In our tests of HSE06 on 15 magnetic insulators, beside four in which it gave no value or didn't finish, the electronic permittivity was typically 6% from the measured one, and no crystal's mean error was much over 10%, except in two compounds of Eu, whose values were 20 and 51% too high, but no tested crystal had a moment on a 4d or 5d metal."}, "notes": ["The indices and the reflectance, at normal incidence, hold well below the gap and above the vibrations, and the polarisability is by Clausius and Mossotti's relation. A single permittivity is a mean over directions, and the single index and the reflectance follow from the mean electronic permittivity. The principal indices are listed lowest first, and the birefringence is their spread.", "Tensors have x along a and y in the plane of a and b, and a Born tensor is that of the atom at its site's listed position, with a row for each direction of the field. An element's sites are numbered in the structure's order.", "The structure's stability wasn't tested in HSE06.", "The remaining notes are on the crystal's structure and ground state.", "r²SCAN+U can choose the wrong magnetic order, or give one to a crystal that really has none."], "caution": "Some of these results are doubtful; see the notes after them.", "structure": {"cell": {"a": 12.434, "b": 5.984, "c": 7.321, "beta": 105.37}, "sites": [["Ag", "2a", 0, 0, 0], ["Ag", "4i", 0.2917, 0, 0.6486], ["Ag", "4i", 0.3294, 0, 0.1265], ["Ni", "4h", 0, 0.2452, 0.5], ["F", "4i", 0.0354, 0, 0.3445], ["F", "4i", 0.4742, 0, 0.6637], ["F", "8j", 0.1341, 0.2407, 0.0471], ["F", "8j", 0.1606, 0.2651, 0.6477]], "relaxed_in": "r²SCAN+U (U = 2.4 eV on Ni)", "starting_structure": "a calculated one from the Alexandria database"}, "values": {"electronic_permittivity": 3.59, "refractive_index": 1.9, "principal_refractive_indices": [1.721, 1.896, 2.054], "birefringence": 0.333, "reflectance_below_the_gap": 0.096, "electronic_polarisability_Å3_per_formula_unit": 29.1, "electronic_permittivity_tensor": [[3.32, 0, -0.31], [0, 4.22, 0], [-0.31, 0, 3.23]], "born_charges_e": [{"site": "Ag1", "mean": 2.58, "tensor": [[3.16, 0, 0.19], [0, 2.85, 0], [-0.29, 0, 1.74]]}, {"site": "Ag2", "mean": 1.29, "tensor": [[1.5, 0, -0.12], [0, 1.2, 0], [-0.03, 0, 1.17]]}, {"site": "Ag3", "mean": 2.39, "tensor": [[1.77, 0, -0.54], [0, 2.84, 0], [-0.2, 0, 2.56]]}, {"site": "Ni", "mean": 2.07, "tensor": [[1.84, 0, 0.01], [0, 2.34, 0], [0.3, 0, 2.01]]}, {"site": "F1", "mean": -1.16, "tensor": [[-0.76, 0, 0.25], [0, -1.39, 0], [0.18, 0, -1.34]]}, {"site": "F2", "mean": -1.09, "tensor": [[-1.24, 0, 0.04], [0, -1.07, 0], [0.14, 0, -0.97]]}, {"site": "F3", "mean": -1.3, "tensor": [[-1.36, -0.67, 0.09], [-0.79, -1.59, 0.38], [0.12, 0.44, -0.95]]}, {"site": "F4", "mean": -1.09, "tensor": [[-0.98, 0.19, 0.04], [0.16, -1.08, -0.51], [-0.23, -0.2, -1.2]]}]}, "ground_state": {"method": "r²SCAN+U", "program": "dft", "energy_above_hull_meV_per_atom": 31, "magnetic_order": "ferrimagnetic", "kind_of_order_is_decided_in_this_method": false}, "notes_on_the_results": {"notes": ["Where the gap without exact exchange is narrow or closed, as it is here, HSE06's electronic permittivity can be far off.", "The remaining notes are on the crystal's structure and ground state.", "The magnetic order is undecided, since the lowest states are too close to rank with confidence.", "The gap depends on the order: in r²SCAN+U and on the same k-points, another state, with opposed spins and no net moment, has a gap that is 0.08 eV narrower.", "The crystal has moments on Ag, which has no U, and in our tests on such compounds the gap in r²SCAN+U was typically a third of HSE06's."]}, "run_times": {"this_property": ["HSE06 single point (19 atoms, 36 k-points, spin-polarised): 4.8 min on 16 vCPUs (AMD EPYC).", "HSE06 DFPT permittivity and Born charges with their ground state (19 atoms, 36 k-points, further k-points of its own for the field's response, spin-polarised): 14 min on 32 vCPUs (Intel Xeon).", "Together these used 8.6 vCPU-hours."]}}